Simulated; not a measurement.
{"formula": "Ti2GeC", "space_group": "P6_3/mmc", "property": "sound speeds, the Debye temperature, and rough estimates of the thermal conductivity", "method": {"name": "Christoffel's equation for sound, starting from the crystal as relaxed in rev-vdW-DF2", "program": "VASP 6.6.1", "run_in": "rev-vdW-DF2", "by_quantity": ["Debye temperature, longitudinal speed of sound, transverse speed of sound: rev-vdW-DF2, from the elastic constants"], "in_general": "The elastic constants, from strained cells in the ground state's own method, give the speeds and the Debye temperature. Cahill's model gives the conductivity of a glass, and Slack's formula a rough one for the crystal, with no scattering calculated and the anharmonicity guessed from Poisson's ratio. In our test on 51 measured crystals, with r²SCAN's elastic constants, Slack's was typically off by a factor of 2.6, either way. The ground state's own program gives the stresses. Our own scripts fit the elastic constants to them, and apply the published formulas."}, "values": {"longitudinal_sound_speed_of_a_polycrystal_in_km/s": 7.38, "shear_sound_speed_of_a_polycrystal_in_km/s": 4.41, "Debye_mean_of_the_sound_speeds_in_km/s": 4.87, "highest_sound_speed_in_any_direction_in_km/s": 7.54, "lowest_sound_speed_in_any_direction_in_km/s": 4.14, "acoustic_impedance_of_a_polycrystal_in_MRayl": 41.7, "Debye_temperature_from_the_elastic_constants_in_K": 613, "least_lattice_thermal_conductivity_at_300_K_by_Cahill's_model_in_W/(m_K)": 1.28, "lattice_thermal_conductivity_at_300_K_by_Slack's_formula_in_W/(m_K)": null}, "structure": {"cell": {"a": 3.078, "c": 12.908}, "sites": [["Ti", "4f", "1/3", "2/3", 0.5894], ["Ge", "2c", "1/3", "2/3", 0.25], ["C", "2a", 0, 0, 0]], "relaxed_in": "rev-vdW-DF2", "starting_structure": "a calculated one from the Materials Project"}, "notes_on_the_results": {"notes": ["Sound, from the elastic constants by VASP's rev-vdW-DF2: in a polycrystal 7.38 km/s lengthwise and 4.41 in shear, from a bulk modulus of 161 GPa, a shear modulus of 110 GPa and a density of 5.66 g/cm³. Its acoustic impedance is 41.7 MRayl.", "The three waves' speeds in km/s are 7.20, 4.65 and 4.34 along a; 7.27, 4.65 and 4.65 along c. Over all directions they range from 4.14 to 7.54.", "Debye temperature: 613 K, from a mean speed of 4.87 km/s, which is over the single crystal's directions and weights the slowest waves most.", "Cahill's model gives 1.28 W/(m K) at 300 K for the conductivity that its lattice would have as a glass, which is roughly the least that it could have.", "In rev-vdW-DF2 it is a metal, whose electrons carry and scatter heat, so Slack's estimate is left out."]}, "run_times": {"this_calculation": ["The learned potential PET-OMat, finite-difference Hessian to precondition DFT's relaxation, 4 runs (8 atoms): 9 to 11 s each on 4 vCPUs (AMD EPYC), summing to 38 s.", "VASP, rev-vdW-DF2 relaxation in a fixed cell for the elastic constants, 4 runs (8 atoms, 2,904 k-points, 3 steps): 8.3 to 56 min each on 16 vCPUs (AMD EPYC), summing to 2.2 h.", "Together these used 35 vCPU-hours."]}}